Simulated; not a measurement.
{"formula": "YScSb2", "space_group": "Pmmn", "property": "band gap", "method": {"name": "HSE06, without phonons or spin–orbit coupling, but for the values that name the coupling", "program": "dft", "known_error": "In our tests HSE06 closed several narrow gaps, of up to 0.3 eV, and an optical one of 0.75 eV. A zero can also be false where the real crystal has a lower symmetry."}, "caution": "The crystal's structure or ground state is in some doubt; see the notes after the results.", "values": {"band_gap_eV": 0.0, "band_gap_with_spin_orbit_eV": 0.0}, "structure": {"origin_choice": 2, "cell": {"a": 4.255, "b": 6.05, "c": 8.503}, "sites": [["Y", "2a", 0.25, 0.25, 0.1274], ["Sc", "2a", 0.25, 0.25, 0.6242], ["Sb", "2b", 0.25, 0.75, 0.1353], ["Sb", "2b", 0.25, 0.75, 0.6133]], "relaxed_in": "r²SCAN+rVV10", "starting_structure": "a calculated one from the Alexandria database"}, "ground_state": {"method": "r²SCAN+rVV10", "program": "dft", "energy_above_hull_meV_per_atom": 17, "band_gap_eV": 0.0, "band_gap_with_spin_orbit_eV": 0.0, "magnetic_order": "none"}, "notes_on_the_results": {"notes": ["When HSE06 is made self-consistent with spin–orbit coupling, there is still no gap.", "The remaining notes are on the crystal's structure and ground state.", "Another structure of this formula, one from Alexandria in space group R-3m, lies 7 meV per atom below the crystal."]}, "run_times": {"this_property": ["HSE06 single point with band energies (8 atoms, 108 k-points, bands at 4 k-points): 27 s on 16 vCPUs (AMD EPYC).", "r²SCAN+SOC single point with band energies (8 atoms, 120 k-points, with a search for the band edges over many further k-points): 11 s on 16 vCPUs (AMD EPYC).", "HSE06+SOC single point (8 atoms, 108 k-points): 3.0 min on 16 vCPUs (AMD EPYC).", "r²SCAN single point, 2 runs (8 atoms): 5 s (54 k-points) and 19 s (384 k-points) on 4 vCPUs (AMD EPYC).", "r²SCAN single point with band energies (8 atoms, 210 k-points, bands at 205 k-points): 8 s on 16 vCPUs (AMD EPYC).", "Together these used 62 vCPU-minutes."]}}